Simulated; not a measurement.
{"formula": "Rb3Pu(AsO4)2", "space_group": "C2/m", "property": "relaxed structure and formation energy", "method": {"name": "r²SCAN", "program": "dft", "known_error": "On compounds of Pa to Cm in our tests, with or without rVV10, it missed over 50 measured formation enthalpies by 0.07 to 0.08 eV per atom and 147 volumes by 2.2% on average."}, "notes": ["A learned potential took the relaxation's first steps, and DFT finished it. No distortion of lower symmetry was looked for, except any that an order of spins or orbitals brings, so the crystal may be unstable against one.", "The values with spin–orbit coupling rest on a further run, with no atom moved and the spins started along c. All the others leave it out. With Pa to Cm we haven't tested the coupling's effect on the formation energy against measurement, and it can differ much between functionals and between programs.", "The hull is built from a list of measured and predicted phases of these elements, in the same method. Most of those were relaxed by a learned potential and then loosely by DFT, which in a few left the potential's cell as it was.", "In our tests the cohesive energies of Th to Cm missed by up to 1 eV per atom.", "The density takes Pu's mass number as 244.", "A label such as Rb1 counts that element's sites, in the structure's order.", "Our list of phases has no other structure of this formula, so none was compared.", "A partly filled 5f shell has several states in r²SCAN, and a calculation can end in one that is up to 0.1 eV per atom above the lowest, with another gap and another ranking of the magnetic orders. An order of the 5f electrons can distort a crystal far more here than it really does: in our tests it strained a cubic one by 3.5%.", "The moments on plutonium are the spins alone, without the orbital moment, which opposes the spin and is usually as large or larger. The real moments on plutonium, and their order, may be quite different, or they may vanish. With five 5f electrons plutonium's real moment is about 1 μB at most, and with six it is zero, so a larger spin here doesn't mean a larger real moment.", "Plutonium has no stable isotope, so this crystal is radioactive.", "Its gap is called direct or indirect in the zone of the magnetic cell, which is twice as large as the crystal's primitive cell and folds its bands. r²SCAN puts the filled 5f levels of plutonium too high and the empty ones too low, so the real gap may be much wider than r²SCAN's, as it was by 1.5 to 2 eV in our tests of three dioxides.", "With spin–orbit coupling a gap in r²SCAN is usually too narrow, so it needn't be nearer the real one than the gap without.", "r²SCAN can choose the wrong magnetic order, or give one to a crystal that really has none."], "caution": "Some of these results are doubtful; see the notes after them.", "values": {"formation_energy_eV_per_atom": -2.12, "energy_above_hull_meV_per_atom": 27, "cohesive_energy_eV_per_atom": 4.55, "band_gap_eV": 1.25, "gap_is_direct": true, "least_direct_gap_eV": 1.25, "density_g_per_cm3": 5.11, "volume_Å3_per_atom": 18.08, "magnetic_order": "antiferromagnetic", "kind_of_order_is_decided_in_this_method": false, "net_moment_μB_per_formula_unit": 0.0, "formation_energy_with_spin_orbit_eV_per_atom": -2.112, "band_gap_with_spin_orbit_eV": 1.09, "dimensions_of_bonding": 3, "is_polar": false, "nearest_neighbours_Å": {"As–O": 1.66, "Pu–O": 2.35, "Rb–O": 2.76}, "neighbours": {"Rb1": "6 O (2 at 3.01 and 4 at 3.07 Å)", "Rb2": "10 O at 2.76 to 3.36 Å", "Pu": "6 O (2 at 2.35 and 4 at 2.36 Å) [PuO₆ octahedron, angles 86 to 94°]", "As": "4 O (1 at 1.66, 1 at 1.70 and 2 at 1.71 Å) [AsO₄ tetrahedron]", "O1 and O3": "1 As at 1.70 to 1.71 Å, 1 Pu at 2.35 to 2.36 Å and 3 Rb at 2.92 to 3.34 Å", "O2": "1 As at 1.66 Å and 4 Rb (1 at 2.76, 1 at 3.01 and 2 at 3.36 Å)"}, "shortest_distances_of_other_pairs_Å": {"Rb–As": 3.4, "Rb–Rb": 3.71, "Rb–Pu": 3.85}, "lowest_mixture_of_other_formulas": [{"formula": "Rb5As3O10", "space_group": "P2_12_12_1", "share_of_atoms": 0.643, "formation_energy_eV_per_atom": -1.782, "structure_is_by_analogy": true}, {"formula": "PuO2", "space_group": "Fm-3m", "share_of_atoms": 0.214, "formation_energy_eV_per_atom": -3.581, "structure_is_from": "the Materials Project"}, {"formula": "RbAsO2", "space_group": "Pbcm", "share_of_atoms": 0.143, "formation_energy_eV_per_atom": -1.642, "structure_is_from": "the Materials Project"}], "energy_above_that_mixture_meV_per_atom": 27}, "structure": {"cell": {"a": 10.158, "b": 5.977, "c": 8.339, "beta": 90.44}, "sites": [["Rb", "2a", 0, 0, 0], ["Rb", "4i", 0.31, 0, 0.2372], ["Pu", "2c", 0, 0, 0.5], ["As", "4i", 0.3462, 0, 0.722], ["O", "4i", 0.2207, 0, 0.5869], ["O", "4i", 0.2861, 0, 0.907], ["O", "8j", 0.0571, 0.2693, 0.306]], "relaxed_in": "r²SCAN", "before_relaxation": {"source": "a calculated one from the Alexandria database", "space_group": "P-3m1", "cell": {"a": 6.101, "c": 8.167}, "sites": [["Rb", "1a", 0, 0, 0], ["Rb", "2d", "1/3", "2/3", 0.2814], ["Pu", "1b", 0, 0, 0.5], ["As", "2d", "1/3", "2/3", 0.7436], ["O", "2d", "1/3", "2/3", 0.9497], ["O", "6i", 0.1788, 0.8212, 0.6671]]}}, "notes_on_the_results": {"notes": ["The crystal's relaxation began in space group P-3m1 with 14 atoms in the primitive cell, and didn't keep that symmetry.", "Through its 6 O, Pu shares corners with 6 As. Through its 4 O, As shares corners with 3 Pu. That count leaves out Rb.", "The formation energy is relative to bcc Rb, distorted δ-Pu (not its usual form, antiferromagnetic in r²SCAN, unlike the real metal), black As (not its usual form) and O₂ molecules.", "The magnetic order is undecided, since a start with parallel spins from this structure ends lower.", "Against the structure on which the magnetic orders were first compared, the lowest one's relaxation strains the crystal by up to 4.0% and shifts atoms by up to 0.68 Å.", "Relaxed from the crystal's structure, a start with parallel spins ends as low or lower, so the magnetic order is in doubt.", "The starting structure's symmetry leaves electrons in a partly filled degenerate level, so strains that split it were tried too, and led to this state.", "Spin–orbit coupling, which the search of orders leaves out, splits an f shell's levels by itself, so the real crystal may gain nothing by distorting."]}, "run_times": {"relaxation_and_ground_state": ["The learned potential PET-OMat, first guess at the structure, which DFT may not use (14 atoms): 9 s on 4 vCPUs (Intel Xeon).", "r²SCAN single point, 9 runs (14 atoms, spin-polarised): from 31 s (48 k-points, light settings) to 4.6 min (4×4×4 k-mesh, light settings) on 4 vCPUs (Intel Xeon), summing to 12 min.", "r²SCAN single point, 14 runs (spin-polarised): from 12 s (28 atoms, 24 k-points, light settings) to 3.5 min (28 atoms, 84 k-points) on 16 vCPUs (Intel Xeon), summing to 15 min.", "r²SCAN relaxation, 5 runs (spin-polarised): from 1.8 min (14 atoms, 36 k-points, 16 steps) to 11 min (28 atoms, 18 k-points, 18 steps) on 16 vCPUs (Intel Xeon), summing to 22 min.", "r²SCAN single point with band energies, 3 runs (28 atoms, spin-polarised): from 2.1 min (12 k-points, bands at 11 k-points) to 3.7 min (84 k-points, bands at 52 k-points) on 16 vCPUs (Intel Xeon), summing to 8.9 min.", "r²SCAN+SOC single point with band energies, 2 runs (28 atoms, 12 k-points): 5.2 min (bands at 11 k-points) and 3.2 h (with a search for the band edges over many further k-points) on 16 vCPUs (Intel Xeon).", "Together these used 65 vCPU-hours."]}}